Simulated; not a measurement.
{"formula": "TlVO2(TeO3)", "space_group": "Pna2_1", "property": "refractive index and optical absorption", "method": {"name": "r²SCAN by independent particles, moved to HSE06's gap, without excitons, local fields, phonons or spin–orbit coupling", "program": "dft", "known_error": "In our tests on 54 crystals with direct gaps over 1.2 eV, it missed the refractive index measured below the gap by 3% on average, while Abbe numbers were about a quarter too high, and absorption near the edge was often only half the measured."}, "notes": ["If p, d or f levels of Tl and Te form a band edge, spin–orbit coupling mixes them, which can brighten a weak or forbidden transition, though not one that parity forbids.", "The onsets share the error of HSE06's gap. In our tests on 25 oxides of early transition metals to which it gave 2 to 4 eV, HSE06 missed the measured gap, mostly an edge of absorption, by 0.4 eV on average, and was usually too wide.", "The remaining notes are on the crystal's structure and ground state.", "In our tests on thirteen oxides of pentavalent V, the gap in r²SCAN was from 13% narrower than the measured one to 30% wider, and more often wider."], "values": {"refractive_index_at_long_wavelengths": 2.26, "electronic_permittivity": 5.09, "refractive_index_at_589_nm": 2.37, "refractive_index_at_589_nm_by_polarisation": {"along a": 2.37, "along b": 2.3, "along c": 2.44}, "birefringence_at_long_wavelengths": 0.119, "birefringence_at_589_nm": 0.137, "abbe_number": 14, "onset_of_direct_absorption_at_1_per_μm_eV": 3.59, "onset_above_band_gap_eV": 0.05, "onset_of_direct_absorption_at_10_per_μm_eV": 3.67, "direct_absorption_at_589_nm_per_μm": 0, "efficiency_of_an_ideal_solar_cell_0.5_μm_thick_by_direct_absorption_percent": 0.9}, "structure": {"cell": {"a": 7.287, "b": 8.646, "c": 7.902}, "sites": [["Tl", "4a", 0.0273, 0.1055, 0], ["V", "4a", 0.2254, 0.7417, 0.1245], ["Te", "4a", 0.0226, 0.5361, 0.8121], ["O", "4a", 0.064, 0.1731, 0.6501], ["O", "4a", 0.1005, 0.5528, 0.0465], ["O", "4a", 0.1288, 0.6334, 0.3546], ["O", "4a", 0.2282, 0.8203, 0.9325], ["O", "4a", 0.2422, 0.4214, 0.76]], "relaxed_in": "r²SCAN", "starting_structure": "a calculated one from the Materials Project"}, "ground_state": {"method": "r²SCAN", "program": "dft", "energy_above_hull_meV_per_atom": 0, "magnetic_order": "none"}, "notes_on_the_results": {"notes": ["Every transition is moved up by 0.91 eV, which makes the least direct gap 3.57 eV, as in HSE06. The band gap in HSE06 is 3.54 eV, and without phonons nothing is absorbed between the two.", "The transition across r²SCAN's least direct gap, at Γ, is weak: its Kane energy 2|p|²/m is 0.03 eV, as a mean over polarisations (0.00 along a, 0.00 along b and 0.10 along c). The first transition at that point whose mean Kane energy is 1 eV or more lies 1.32 eV higher.", "The polarisations' onsets lie close together: their spread, from where one reaches 1 per μm to where all do, is 0.02 eV.", "Up to 11 eV, the mean ε₂, smoothed by 0.1 eV, has peaks of 4.4 at 4.0 eV, 4.9 at 4.8 eV and 6.6 at 7.3 eV."]}, "run_times": {"this_property": ["HSE06 single point with band energies (32 atoms, 24 k-points, bands at 6 k-points): 99 s on 16 vCPUs (Intel Xeon).", "r²SCAN single point with independent-particle optics (32 atoms, 36 k-points, 18-point k-mesh for the optics, 267 bands, k·p interpolation between the k-points): 3.9 min on 4 vCPUs (Intel Xeon).", "r²SCAN single point with independent-particle optics (32 atoms, 36 k-points, 1 k-point for the optics, 72 empty bands): 2.2 min on 4 vCPUs (Intel Xeon).", "Together these used 51 vCPU-minutes."]}}